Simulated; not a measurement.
{"title": "an adsorbed ReBr₂ taking Br from the terrace, and leaving as ReBr₃, on Re(0001) with 1 Br on the cell's terrace", "sort": "a metal adatom's uptake of a ligand, and its desorption", "process": "chemical etching, by neutral molecules or atoms in a vacuum, with no ions, light or solvent", "equation": "*ReBr₂ + *Br → ReBr₃(g)", "notation": "A star marks an atom or group that is bound to the metal, and (g) one molecule in the gas. The adatom is written with every ligand that touches it, whether or not that also touches the terrace.", "surface": "Re(0001), with one Re adatom as *ReBr₂, and 1 further Br on the terrace in each cell (1.0 per nm²). A learned potential relaxed 240 arrangements, and DFT 3 of the lowest that have just those ligands on the adatom, a further Br near it and a whole terrace. The lowest that kept those ligands and the terrace in DFT began the search for paths. But the energies count from a form that r²SCAN+rVV10 puts about 0.12 eV lower. It came from a later check, which compared the minima that DFT had already met with any new ones that a learned potential proposed and DFT relaxed, with the further Br at any distance. Another may be lower still.", "series": [{"series": "A metal's adatom takes a ligand from the terrace and desorbs (the element that it takes: Br; the atoms of that element that it already has: 2; its other ligands, which are O atoms: 0; the atoms of that element on the cell's terrace: 1)", "what_changes": "the metal and its face", "here": "Re on Re(0001)"}, {"series": "A metal's adatom takes a ligand from the terrace and desorbs (the metal and its face: Re on Re(0001); the atoms of that element that it already has: 2; its other ligands, which are O atoms: 0; the atoms of that element on the cell's terrace: 1)", "what_changes": "the element that it takes", "here": "Br"}, {"series": "A metal's adatom takes a ligand from the terrace and desorbs (the metal and its face: Re on Re(0001); the element that it takes: Br; its other ligands, which are O atoms: 0; the atoms of that element on the cell's terrace: 1)", "what_changes": "the atoms of that element that it already has", "here": 2}, {"series": "A metal's adatom takes a ligand from the terrace and desorbs (the metal and its face: Re on Re(0001); the element that it takes: Br; the atoms of that element that it already has: 2; its other ligands, which are O atoms: 0)", "what_changes": "the atoms of that element on the cell's terrace", "here": 1}], "method": {"slab": "The slab was cut from the bulk crystal, with 4 atomic layers. The lowest 2 are held at the bulk's places. For this record DFT relaxed all but the 32 held atoms of the slab's 68 (Re₆₅Br₃), in a periodic cell of 11.01 by 11.01 Å at 120° (1.05 nm²) that is 22.5 Å high.", "dft": "Plane-wave PAW DFT, with a cutoff of 510 eV (around which the plane waves fade out), a 3×3 mesh of k-points centred on Γ, Gaussian smearing of 0.2 eV and a dipole correction. Each gas is one molecule in a box, at the same cutoff. Structures were converged on r²SCAN+rVV10's own forces, to 0.03 eV/Å unless a doubt says otherwise, by our optimiser, in which a learned potential only chooses the next point. Each energy is then a single point with a search for lower electronic states, magnetic ones included. The values in rev-vdW-DF2 and RPBE are such single points on r²SCAN+rVV10's structures, and not those methods' own minima or saddles. RPBE has no dispersion term, so can put a state that dispersion binds, as it does a large adsorbed molecule, far too high.", "search": "Paths were searched with the potential PET-MAD (PET-MAD-S 1.6, learned from r²SCAN without spin), with D3(BJ) added. From 2 choices of reacting atoms it relaxed 80 poses with the bonds half made, tried to climb from 0 of them to saddles, and drove the bonds from 26 other starts, and found 0 paths. The choices were of these sorts: with Br pulled along the terrace; with Br pulled off the terrace. One of the lowest paths was then tried in DFT. Each saddle has a negative curvature in DFT, and was followed down on both sides. A lower path, or another reaction altogether, may exist. Beside those counts, a second search from 20 new starts, with another learned potential, offered DFT one further path. The path that is given came from it. A further search with the first potential set a terrace's Br down all around the group, and pulled it in from 2 places where it came to rest. That gave no path, or none that looked clearly better, for DFT to follow. The path leaves out a move of over 1 Å on the terrace. So a learned potential tried 322 hops, turns and uptakes, in search of a whole route, with any minima that the terrace's symmetry or an exchange of like atoms relates taken as one. DFT sized 2 routes, by a few steps of relaxation at new minima, and across the proposed modes of new saddles.", "zero_point_terms": "They are harmonic, from the vibrations of 9 atoms at and around the reacting bonds, with all the others held.", "warnings": "The optimiser's points go through the program's interface for dynamics, which can warn of a trajectory's energy whenever the search jumps to an unrelated structure. A real change of electronic state at a given structure shows against its single point, and is then listed as a doubt."}, "known_errors": ["This sort of step hasn't been checked against measurements. In a related check of 14 measured bonds of H, O, Cl and I atoms to metals, r²SCAN+rVV10 overbound by a mean 12% (28% in the four with a halogen), where RPBE erred by 5%.", "In 25 such steps whose site and path were searched again, from other seeds and harder, the barrier moved by a mean 0.09 eV (16%). It fell by 0.1 to 0.2 eV in four, and rose by 0.1 to 0.5 eV in six. ", "Energies are electronic ones, extrapolated to no smearing, with no zero-point, thermal or entropy terms and no spin–orbit coupling. They hold for this slab and coverage, and the slab's size wasn't varied for this case.", "The adatom stands for one that a step edge, an ion or earlier etching has supplied, and the cost of making it isn't included. Real metals often etch through a thicker reacted layer, or as dimers and trimers, which weren't calculated."], "doubts": ["The leaving molecule has an open shell, for which semilocal DFT without spin–orbit coupling is less sure. That bears only on the energies to the gas."], "reacting_bonds": {"mechanism_searched": "The adatom binds one more Br, which may also stay bound to the terrace. The path ends at the adsorbed ReBr₃, if that has a minimum, and the desorption is then given only as an energy.", "bonds_to_form": ["Re65–Br68"], "bonds_free_to_break_or_stay": ["Re57–Br68", "Re53–Br68"]}, "outcome": "5 saddles were found on the path. The step's largest rise is from the surface before the step to the products apart. The barrier counts from before a move of 1.5 Å to the path's start, whose own saddle wasn't located. At the path's end the new ligand is clear of the terrace.", "values": [{"quantity": "barrier", "definition": "The energy of saddle 5 less that of the surface before the step. It's the path's largest rise from a minimum to a later saddle. The path itself starts 0.05 eV above the latter, and no saddle between those two was converged. Each method takes its own largest such value, among the sound states that it calculated, so in rev-vdW-DF2 and RPBE it's from intermediate 2 to saddle 5.", "eV": {"r²SCAN+rVV10": 1.41, "rev-vdW-DF2": 1.3, "RPBE": 1.32}, "agreement": "The slab's 2 methods with dispersion span 0.11 eV, or 8% of r²SCAN+rVV10's value.", "zero_point_term_to_add_eV": {"r²SCAN+rVV10": -0.01}}, {"quantity": "reverse barrier", "definition": "The energy of saddle 5 less that of the path's end. It's the largest such rise on the way back from the path's end, from a minimum that has the new bond, and before any clearly lower one that lacks it.", "eV": {"r²SCAN+rVV10": 0.15, "rev-vdW-DF2": 0.15, "RPBE": 0.3}, "agreement": "The slab's 2 methods with dispersion span 0.00 eV, or 0% of r²SCAN+rVV10's value.", "zero_point_term_to_add_eV": {"r²SCAN+rVV10": -0.01}}, {"quantity": "largest rise", "definition": "Each method's own largest rise from one state to a later one, between the reactants and the products, among the states that it calculated. In r²SCAN+rVV10 it's from the surface before the step to the products apart.", "eV": {"r²SCAN+rVV10": 6.97, "rev-vdW-DF2": 6.85, "RPBE": 4.88}, "agreement": "The slab's 2 methods with dispersion span 0.12 eV, or 2% of r²SCAN+rVV10's value.", "zero_point_term_to_add_eV": {"r²SCAN+rVV10": -0.03}}, {"quantity": "reaction energy", "definition": "The energy of the products apart less that of the surface before the step. It's negative where the step releases energy. The surface after was relaxed from this path's end, and may not be in its lowest form.", "eV": {"r²SCAN+rVV10": 6.97, "rev-vdW-DF2": 6.81, "RPBE": 4.81}, "agreement": "The slab's 2 methods with dispersion agree on the sign, and span 0.16 eV, or 2% of r²SCAN+rVV10's value. RPBE, without dispersion, has the same sign as r²SCAN+rVV10.", "zero_point_term_to_add_eV": {"r²SCAN+rVV10": -0.03}}, {"quantity": "reaction energy before anything leaves", "definition": "The energy of the path's end less that of the surface before the step. The path's end may not be the adsorbed product's lowest form.", "eV": {"r²SCAN+rVV10": 1.26, "rev-vdW-DF2": 1.11, "RPBE": 0.95}, "agreement": "The slab's 2 methods with dispersion agree on the sign, and span 0.15 eV, or 12% of r²SCAN+rVV10's value. RPBE, without dispersion, has the same sign as r²SCAN+rVV10.", "zero_point_term_to_add_eV": {"r²SCAN+rVV10": 0.0}}, {"quantity": "desorption energy of what leaves", "definition": "The energy of the products apart less that of the path's end. It includes the surface's relaxation afterwards, and no barrier to it was searched for. The path's end may not be the adsorbed product's lowest form.", "eV": {"r²SCAN+rVV10": 5.72, "rev-vdW-DF2": 5.7, "RPBE": 3.85}, "agreement": "The slab's 2 methods with dispersion agree on the sign, and span 0.02 eV, or 0% of r²SCAN+rVV10's value. RPBE, without dispersion, has the same sign as r²SCAN+rVV10.", "zero_point_term_to_add_eV": {"r²SCAN+rVV10": -0.03}}, {"quantity": "reaction energy to the lowest adsorbed product found", "definition": "The energy of the lowest adsorbed product of a separate search, to which no path was calculated, less that of the surface before the step. In it the adatom is on 3 terrace atoms, and has Br at 2.48 Å (clear of the terrace), Br at 2.66 Å (on 3 terrace atoms) and Br at 2.66 Å (on 3 terrace atoms).", "eV": {"r²SCAN+rVV10": 1.01, "rev-vdW-DF2": 0.97, "RPBE": 0.91}, "agreement": "The slab's 2 methods with dispersion agree on the sign, and span 0.04 eV, or 4% of r²SCAN+rVV10's value. RPBE, without dispersion, has the same sign as r²SCAN+rVV10."}, {"quantity": "desorption energy from the lowest adsorbed product found", "definition": "The energy of the products apart less that of this adsorbed product. No barrier to it was searched for.", "eV": {"r²SCAN+rVV10": 5.96, "rev-vdW-DF2": 5.84, "RPBE": 3.9}, "agreement": "The slab's 2 methods with dispersion agree on the sign, and span 0.12 eV, or 2% of r²SCAN+rVV10's value. RPBE, without dispersion, has the same sign as r²SCAN+rVV10."}], "rate_constants": {"about": "log₁₀ of rates in s⁻¹ over one saddle at one site, by harmonic transition-state theory. Each takes its method's energies, and r²SCAN+rVV10's quantum vibrations of the atoms that the zero-point terms cover, with those under 50 cm⁻¹ raised to that. The spread is that of the methods with dispersion. It isn't the whole error, since tunnelling, other paths, anharmonic motion and the other atoms' entropy are left out. None is given where a barrier is too low for the theory, or from a molecule that the method binds by under 3kT. They haven't been checked against measurements, and aren't rates of growth or etching.", "tables": [{"of": "From the surface before the step over saddle 5. The products lie above this saddle, so the whole step can be far slower. In rev-vdW-DF2 and RPBE another of the path's rises is larger, so there the step can be slower than this.", "rates": [{"celsius": 25, "log10_per_second": {"r²SCAN+rVV10": -11.3, "rev-vdW-DF2": -8.8, "RPBE": -8.6}, "spread_in_decades": 2.5}, {"celsius": 250, "log10_per_second": {"r²SCAN+rVV10": -1.0, "rev-vdW-DF2": 0.4, "RPBE": 0.5}, "spread_in_decades": 1.4}, {"celsius": 600, "log10_per_second": {"r²SCAN+rVV10": 4.4, "rev-vdW-DF2": 5.3, "RPBE": 5.3}, "spread_in_decades": 0.9}]}, {"of": "Backwards from the path's end over saddle 5.", "rates": [{"celsius": 25, "log10_per_second": {"r²SCAN+rVV10": 9.9, "rev-vdW-DF2": 9.9, "RPBE": 7.4}, "spread_in_decades": 0.0}, {"celsius": 250, "log10_per_second": {"r²SCAN+rVV10": 11.0, "rev-vdW-DF2": 11.0, "RPBE": 9.6}, "spread_in_decades": 0.0}, {"celsius": 600, "log10_per_second": {"r²SCAN+rVV10": 11.6, "rev-vdW-DF2": 11.6, "RPBE": 10.7}, "spread_in_decades": 0.0}]}]}, "states": {"about": "All of these are r²SCAN+rVV10's, unless a key names another method. An atom's number is its place in the cell, and a bonded neighbour is any atom within about 1.3 times the sum of the covalent radii, which at a saddle can be a mere contact. Energies count from the surface before the step, with any arriving gas far away. An imaginary wavenumber is from DFT's curvature along a direction that the optimiser's model gave, so its size is a lower limit. Atoms' moments are Hirshfeld's. Where a molecule has no bound empty level, its LUMO is a state of its box. A d band's centre is taken from 10 eV below the Fermi level to 5 eV above. The dipole is the whole cell's, and is positive where its positive end is on top.", "in_order": [{"state": "the surface before the step", "is": "a minimum", "energy_eV": 0.0, "lengths_Å": {"Re65–Br68": 5.67, "Re57–Br68": 2.67, "Re53–Br68": 4.72}, "bonded_neighbours_Å": {"Re53": "9 Re at 2.61 to 2.76", "Re57": "9 Re at 2.63 to 2.84, Br68 2.67", "Re65": "Re55 2.37, Re59 2.37, Re54 2.98, Re60 3.07, Br66 2.42, Br67 2.46", "Br68": "Re62 2.61, Re57 2.67, Re61 2.67"}, "bader_charges_e": {"Re53": -0.04, "Re57": 0.04, "Re65": 0.36, "Br68": -0.44}, "work_function_eV": 4.69, "d_band_centres_from_the_fermi_level_eV": {"Re53": -0.72, "Re57": -0.8, "Re65": -1.19}, "dipole_e_Å": 0.35}, {"state": "the path's start", "is": "a minimum", "energy_eV": 0.05, "lengths_Å": {"Re65–Br68": 5.26, "Re57–Br68": 2.67, "Re53–Br68": 3.88}, "other_bonds_since_the_reactants": "Re58–Br68 formed, and Re61–Br68 parted"}, {"state": "saddle 1", "is": "a saddle", "energy_eV": 0.29, "lengths_Å": {"Re65–Br68": 4.76, "Re57–Br68": 3.36, "Re53–Br68": 4.32}, "angles_deg": {"Re57–Br68–Re65": 108, "Re53–Br68–Re65": 72}, "imaginary_wavenumber_per_cm": 62, "bonded_neighbours_Å": {"Re53": "9 Re at 2.60 to 2.76", "Re57": "9 Re at 2.59 to 2.78", "Re65": "Re59 2.36, Re55 2.37, Re60 3.02, Re54 3.04, Br66 2.44, Br67 2.46", "Br68": "Re62 2.60, Re58 2.64"}, "bader_charges_e": {"Re53": -0.04, "Re57": -0.01, "Re65": 0.37, "Br68": -0.45}, "work_function_eV": 4.71, "dipole_e_Å": 0.33, "other_bonds_since_the_reactants": "Re58–Br68 formed, and Re61–Br68 parted"}, {"state": "intermediate 1", "is": "a minimum", "energy_eV": 0.12, "lengths_Å": {"Re65–Br68": 4.48, "Re57–Br68": 3.84, "Re53–Br68": 4.71}, "other_bonds_since_the_reactants": "Re58–Br68 and Re63–Br68 formed, and Re61–Br68 parted"}, {"state": "saddle 2", "is": "a saddle", "energy_eV": 0.25, "lengths_Å": {"Re65–Br68": 4.9, "Re57–Br68": 4.26, "Re53–Br68": 5.37}, "angles_deg": {"Re57–Br68–Re65": 92, "Re53–Br68–Re65": 63}, "imaginary_wavenumber_per_cm": 59, "bonded_neighbours_Å": {"Re53": "9 Re at 2.61 to 2.76", "Re57": "9 Re at 2.61 to 2.77", "Re65": "Re55 2.36, Re59 2.36, Re54 3.04, Re60 3.04, Br66 2.44, Br67 2.46", "Br68": "Re62 2.61, Re63 2.62"}, "bader_charges_e": {"Re53": -0.05, "Re57": -0.04, "Re65": 0.36, "Br68": -0.45}, "work_function_eV": 4.69, "dipole_e_Å": 0.34, "other_bonds_since_the_reactants": "Re63–Br68 formed, and Re61–Br68 parted"}, {"state": "intermediate 2", "is": "a minimum", "energy_eV": 0.01, "lengths_Å": {"Re65–Br68": 5.57, "Re57–Br68": 4.74, "Re53–Br68": 6.13}, "bonded_neighbours_Å": {"Re53": "9 Re at 2.61 to 2.76", "Re57": "9 Re at 2.61 to 2.77", "Re65": "Re55 2.37, Re59 2.37, Re60 3.03, Re54 3.03, Br66 2.44, Br67 2.46", "Br68": "Re51 2.65, Re62 2.65, Re63 2.65"}, "bader_charges_e": {"Re53": -0.05, "Re57": -0.04, "Re65": 0.35, "Br68": -0.44}, "work_function_eV": 4.62, "dipole_e_Å": 0.38, "other_bonds_since_the_reactants": "Re51–Br68 and Re63–Br68 formed, and Re61–Br68 parted"}, {"state": "saddle 3", "is": "a saddle", "energy_eV": 0.26, "lengths_Å": {"Re65–Br68": 5.51, "Re57–Br68": 5.51, "Re53–Br68": 5.43}, "angles_deg": {"Re57–Br68–Re65": 73, "Re53–Br68–Re65": 103}, "imaginary_wavenumber_per_cm": 65, "bonded_neighbours_Å": {"Re53": "9 Re at 2.61 to 2.76", "Re57": "9 Re at 2.61 to 2.79", "Re65": "Re55 2.37, Re59 2.37, Re54 3.02, Re60 3.04, Br66 2.44, Br67 2.46", "Br68": "Re63 2.62, Re51 2.62"}, "bader_charges_e": {"Re53": -0.05, "Re57": -0.05, "Re65": 0.35, "Br68": -0.45}, "work_function_eV": 4.68, "dipole_e_Å": 0.35, "other_bonds_since_the_reactants": "Re51–Br68 and Re63–Br68 formed, and Re61–Br68 and Re62–Br68 parted"}, {"state": "intermediate 3", "is": "a minimum", "energy_eV": 0.06, "lengths_Å": {"Re65–Br68": 5.57, "Re57–Br68": 6.11, "Re53–Br68": 4.72}, "other_bonds_since_the_reactants": "Re51–Br68, Re52–Br68 and Re63–Br68 formed, and Re61–Br68 and Re62–Br68 parted"}, {"state": "saddle 4", "is": "a saddle", "energy_eV": 0.31, "lengths_Å": {"Re65–Br68": 4.88, "Re57–Br68": 6.46, "Re53–Br68": 4.72}, "angles_deg": {"Re57–Br68–Re65": 148, "Re53–Br68–Re65": 127}, "imaginary_wavenumber_per_cm": 54, "bonded_neighbours_Å": {"Re53": "9 Re at 2.61 to 2.76", "Re57": "9 Re at 2.61 to 2.78", "Re65": "Re55 2.36, Re59 2.37, Re54 3.02, Re60 3.05, Br66 2.44, Br67 2.46", "Br68": "Re52 2.61, Re63 2.63"}, "bader_charges_e": {"Re53": -0.05, "Re57": -0.06, "Re65": 0.36, "Br68": -0.45}, "work_function_eV": 4.7, "dipole_e_Å": 0.34, "other_bonds_since_the_reactants": "Re52–Br68 and Re63–Br68 formed, and Re61–Br68 and Re62–Br68 parted"}, {"state": "intermediate 4", "is": "a minimum", "energy_eV": 0.22, "lengths_Å": {"Re65–Br68": 4.48, "Re57–Br68": 6.68, "Re53–Br68": 4.72}, "other_bonds_since_the_reactants": "Re52–Br68, Re63–Br68 and Re64–Br68 formed, and Re61–Br68 and Re62–Br68 parted"}, {"state": "saddle 5", "is": "a saddle", "energy_eV": 1.41, "lengths_Å": {"Re65–Br68": 2.57, "Re57–Br68": 5.72, "Re53–Br68": 6.82}, "angles_deg": {"Re57–Br68–Re65": 70, "Re53–Br68–Re65": 43}, "imaginary_wavenumber_per_cm": 47, "bonded_neighbours_Å": {"Re53": "9 Re at 2.61 to 2.76", "Re57": "9 Re at 2.60 to 2.78", "Re65": "Re59 2.39, Re55 2.44, Re54 2.89, Re60 3.08, Br67 2.47, Br68 2.57, Br66 2.66", "Br68": "Re65 2.57"}, "bader_charges_e": {"Re53": -0.05, "Re57": -0.04, "Re65": 0.47, "Br68": -0.47}, "work_function_eV": 5.02, "dipole_e_Å": 0.16, "other_bonds_since_the_reactants": "Re56–Br66 formed, and Re61–Br68 and Re62–Br68 parted"}, {"state": "the path's end", "is": "a minimum", "energy_eV": 1.26, "lengths_Å": {"Re65–Br68": 2.48, "Re57–Br68": 6.3, "Re53–Br68": 6.8}, "bonded_neighbours_Å": {"Re53": "9 Re at 2.61 to 2.77", "Re57": "9 Re at 2.60 to 2.79", "Re65": "Re59 2.38, Re55 2.49, Re54 2.86, Re60 3.20, Br68 2.48, Br67 2.49, Br66 2.68", "Br68": "Re65 2.48"}, "bader_charges_e": {"Re53": -0.04, "Re57": -0.04, "Re65": 0.52, "Br68": -0.47}, "work_function_eV": 5.31, "dipole_e_Å": -0.01, "other_bonds_since_the_reactants": "Re56–Br66 formed, and Re61–Br68 and Re62–Br68 parted"}, {"state": "the surface after the step", "is": "a minimum", "bonded_neighbours_Å": {"Re53": "9 Re at 2.63 to 2.75", "Re57": "9 Re at 2.63 to 2.75"}, "bader_charges_e": {"Re53": -0.08, "Re57": -0.08}, "work_function_eV": 5.12, "dipole_e_Å": 0.11}, {"state": "the leaving gas", "is": "a molecule of ReBr₃", "lengths_Å": {"Re65–Br68": 2.38}, "bonded_neighbours_Å": {"Re65": "Br68 2.38, Br66 2.38, Br67 2.38", "Br68": "Re65 2.38"}, "bader_charges_e": {"Re65": 1.2, "Br68": -0.43}, "moments_muB": {"molecule": 4.0, "Re65": 3.34, "Br66": 0.25, "Br67": 0.25, "Br68": 0.17}, "homo_lumo_gap_eV": {"r²SCAN+rVV10": 1.34}}]}, "structures": {"about": "Positions in Å of the reacting groups and the atoms that hold them, with the vacuum along +z. The minima and saddles are r²SCAN+rVV10's. The slab is periodic in its plane, so two bonded atoms may be printed a cell apart.", "the path's start": "Re51 -1.41 5.54 12.60; Re52 -2.75 7.95 12.61; Re53 4.10 0.78 12.58; Re54 2.75 3.18 12.70; Re55 1.25 5.56 12.71; Re56 -0.01 7.94 12.57; Re57 1.35 10.32 12.62; Re58 5.52 3.16 12.60; Re59 4.25 5.55 12.71; Re60 2.76 7.97 12.68; Re62 2.75 12.70 12.69; Re63 6.92 5.58 12.59; Re65 2.76 5.59 14.54; Br66 2.77 7.86 15.44; Br67 2.73 3.30 15.46; Br68 6.89 2.34 14.79", "saddle 1": "Re51 -1.40 5.56 12.60; Re52 -2.75 7.95 12.61; Re53 4.12 0.80 12.59; Re54 2.75 3.19 12.69; Re55 1.27 5.55 12.71; Re56 -0.02 7.93 12.58; Re57 1.36 10.31 12.58; Re58 5.51 3.15 12.61; Re59 4.23 5.56 12.71; Re60 2.76 7.97 12.69; Re62 2.78 12.68 12.69; Re63 6.91 5.57 12.60; Re65 2.75 5.59 14.55; Br66 2.76 7.87 15.45; Br67 2.74 3.31 15.46; Br68 6.87 3.22 14.88", "saddle 2": "Re51 -1.39 5.56 12.59; Re52 -2.75 7.96 12.61; Re53 4.13 0.80 12.59; Re54 2.75 3.18 12.70; Re55 1.27 5.55 12.72; Re56 -0.02 7.93 12.58; Re57 1.36 10.32 12.59; Re58 5.51 3.15 12.58; Re59 4.23 5.56 12.70; Re60 2.76 7.98 12.68; Re62 2.78 12.68 12.68; Re63 6.90 5.58 12.66; Re65 2.76 5.58 14.56; Br66 2.78 7.86 15.45; Br67 2.78 3.30 15.46; Br68 7.48 4.32 14.88", "saddle 3": "Re51 -1.38 5.55 12.65; Re52 -2.75 7.97 12.62; Re53 4.13 0.79 12.59; Re54 2.75 3.16 12.70; Re55 1.26 5.56 12.70; Re56 -0.01 7.94 12.57; Re57 1.36 10.33 12.59; Re58 5.51 3.15 12.57; Re59 4.24 5.56 12.70; Re60 2.75 7.97 12.68; Re62 2.75 12.68 12.61; Re63 6.89 5.55 12.65; Re65 2.75 5.56 14.54; Br66 2.75 7.83 15.44; Br67 2.75 3.28 15.45; Br68 8.25 5.60 14.89", "saddle 4": "Re51 -1.39 5.54 12.59; Re52 -2.76 7.97 12.68; Re53 4.13 0.78 12.58; Re54 2.76 3.16 12.70; Re55 1.26 5.56 12.71; Re56 -0.01 7.93 12.57; Re57 1.36 10.33 12.59; Re58 5.53 3.17 12.57; Re59 4.23 5.54 12.69; Re60 2.75 7.96 12.69; Re62 2.76 12.70 12.62; Re63 6.89 5.55 12.67; Re65 2.76 5.55 14.55; Br66 2.76 7.82 15.45; Br67 2.76 3.26 15.45; Br68 7.45 6.83 14.89", "saddle 5": "Re51 -1.41 5.54 12.59; Re52 -2.74 7.96 12.61; Re53 4.14 0.79 12.60; Re54 2.75 3.17 12.77; Re55 1.25 5.56 12.62; Re56 0.00 7.93 12.68; Re57 1.38 10.35 12.59; Re58 5.52 3.16 12.58; Re59 4.26 5.57 12.62; Re60 2.73 7.95 12.65; Re62 2.75 12.70 12.62; Re63 6.91 5.55 12.60; Re65 2.79 5.48 14.50; Br66 1.42 7.71 14.99; Br67 2.94 3.20 15.45; Br68 4.59 6.83 15.75", "the path's end": "Re51 -1.41 5.54 12.59; Re52 -2.75 7.95 12.61; Re53 4.14 0.79 12.60; Re54 2.76 3.17 12.77; Re55 1.26 5.54 12.62; Re56 0.00 7.93 12.68; Re57 1.38 10.35 12.58; Re58 5.52 3.17 12.58; Re59 4.24 5.57 12.70; Re60 2.74 7.95 12.66; Re62 2.75 12.70 12.62; Re63 6.90 5.56 12.60; Re65 2.78 5.38 14.58; Br66 1.42 7.66 14.95; Br67 2.98 3.04 15.38; Br68 3.83 6.22 16.67"}, "run_times": ["search for an adatom's site with the learned potential PET-MAD and D3(BJ), 2 runs (68 atoms): 700 to 841 s each on 16 vCPUs (AMD EPYC).", "r²SCAN+rVV10 relaxation, with the learned potential PET-MAD choosing the steps, 8 runs (64 to 68 atoms): 135 to 752 s each on 16 vCPUs (AMD EPYC 9755, Intel Xeon, Intel Xeon 6975P-C).", "r²SCAN+rVV10 single point, with a search for lower electronic states, 19 runs (64 to 68 atoms): 449 to 3,372 s each on 16 vCPUs (AMD EPYC, AMD EPYC 9755, Intel Xeon).", "r²SCAN+rVV10 relaxations of a molecule in the DFT code, from several shapes and spins (4 atoms): 2,952 s on 8 vCPUs (Intel Xeon).", "search for the step's paths with the learned potential PET-MAD and D3(BJ) (68 atoms): 2,820 s on 16 vCPUs (AMD EPYC).", "starts for a second search with the learned potential PET-MAD and D3(BJ) (68 atoms): 278 s on 8 vCPUs (AMD EPYC).", "searches for saddles and their ends with a learned potential, and not DFT, 8 runs (68 atoms): 48 to 134 s each on one shared H100.", "single points on a second search's paths with the learned potential PET-MAD and D3(BJ) (68 atoms): 55 s on 4 vCPUs (AMD EPYC).", "r²SCAN+rVV10 search for saddles and their ends in the DFT code, with the learned potential PET-MAD choosing the steps (68 atoms): 16,215 s on 16 vCPUs (Intel Xeon).", "r²SCAN+rVV10 relaxation of a molecule in the DFT code, with the learned potential PET-MAD choosing the steps, 2 runs (4 atoms): 118 to 297 s each on 8 vCPUs (Intel Xeon).", "r²SCAN+rVV10 single point of a molecule in the DFT code, with a search for lower electronic states, 2 runs (4 atoms): 86 to 260 s each on 8 vCPUs (Intel Xeon).", "rev-vdW-DF2 single point of a molecule in the DFT code, with a search for lower electronic states (4 atoms): 21 s on 8 vCPUs (AMD EPYC).", "RPBE single point of a molecule in the DFT code, with a search for lower electronic states (4 atoms): 39 s on 8 vCPUs (Intel Xeon).", "rev-vdW-DF2 single point, with a search for lower electronic states, 3 runs (68 atoms): 207 to 544 s each on 16 vCPUs (AMD EPYC, AMD EPYC 9755).", "RPBE single point, with a search for lower electronic states, 3 runs (68 atoms): 514 to 560 s each on 16 vCPUs (AMD EPYC, AMD EPYC 9755).", "rev-vdW-DF2 single points on 7 structures in the DFT code, with a search for lower electronic states (68 atoms): 3,181 s on 16 vCPUs (AMD EPYC 9755).", "RPBE single points on 7 structures in the DFT code, with a search for lower electronic states (68 atoms): 3,322 s on 16 vCPUs (AMD EPYC 9755).", "r²SCAN+rVV10 force constants by finite differences in the DFT code, 9 runs (64 to 68 atoms): 913 to 3,848 s each on 16 vCPUs (AMD EPYC, AMD EPYC 9755, Intel Xeon, Intel Xeon 6975P-C).", "r²SCAN+rVV10 force constants by finite differences in the DFT code (4 atoms): 119 s on 8 vCPUs (AMD EPYC).", "search for paths from an adatom's other sides with the learned potential PET-MAD and D3(BJ) (68 atoms): 896 s on 16 vCPUs (AMD EPYC).", "relaxations with a learned potential, and not DFT (68 atoms): 1 s on one shared H100.", "r²SCAN+rVV10 rough relaxation of a proposed saddle across its mode in the DFT code, with the learned potential PET-MAD choosing the steps, 2 runs (68 atoms): 129 to 202 s each on 16 vCPUs (AMD EPYC 9755)."]}